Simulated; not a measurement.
{"formula": "Pd2CuAu", "space_group": "P4/mmm", "property": "Bader charges", "method": {"name": "r²SCAN, with Bader's analysis of the density", "program": "our DFT code", "known_error": "In our tests on over 100 crystals, our DFT code's and VASP's mean charges of an element differed by 0.01 e in the median, and by about 0.3 e at most, in perchlorates, where our DFT code's match a calculation with all the electrons."}, "notes": ["A Bader charge is not an oxidation state: in a salt it's usually smaller, and in an alloy it also counts how the atoms share the space.", "Our own script averages the atoms' charges, and gives any maximum of the density on a bond between two like atoms of a non-metal or metalloid to those atoms.", "Electrons between the atoms, as in an electride, count as an atom's unless the density has a maximum there.", "The values leave out spin–orbit coupling."], "caution": "The crystal's structure or ground state is in some doubt; see the notes after the results.", "structure": {"cell": {"a": 3.876, "c": 3.938}, "sites": [["Pd", "2e", 0, 0.5, 0.5], ["Cu", "1a", 0, 0, 0], ["Au", "1c", 0.5, 0.5, 0]], "relaxed_in": "r²SCAN", "starting_structure": "a calculated one from the Alexandria database"}, "values": {"mean_charges_e": {"Pd": -0.06, "Cu": 0.38, "Au": -0.26}, "mean_basin_volumes_Å3": {"Pd": 15.2, "Cu": 11.2, "Au": 17.5}}, "ground_state": {"method": "r²SCAN", "program": "our DFT code", "energy_above_hull_meV_per_atom": 20, "magnetic_order": "none"}, "notes_on_the_results": {"notes": ["The remaining notes are on the crystal's structure and ground state.", "Another structure of this formula, one from Alexandria in space group P4/mmm too but with its atoms arranged differently, lies 8 meV per atom below the crystal."]}, "run_times": {"this_property": ["Our DFT code, r²SCAN single point with Bader charges (4 atoms, 3,528 k-points): 14 s on 4 vCPUs (AMD EPYC)."]}}